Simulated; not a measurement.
{"formula": "Sc6MnAs2", "space_group": "P-62m", "property": "relaxed structure and formation energy", "method": {"name": "r²SCAN", "program": "dft", "known_error": "On magnetic metals in our tests, it missed measured formation enthalpies by 0.08 eV per atom and volumes by 2% on average. Its competing phases and elements may have used any of our builds. Put on one zero, their energies agreed within 0.13 meV per atom in nine of ten, but about one magnetic run in fifty ended in another state."}, "notes": ["A learned potential took the relaxation's first steps, and DFT finished it. No distortion of lower symmetry was looked for, except any that an order of spins or orbitals brings, so the crystal may be unstable against one.", "The hull is built from a list of measured and predicted phases of these elements, in the same method. Most of those were relaxed by a learned potential and then loosely by DFT, which in a few left the potential's cell as it was.", "In our tests the cohesive energies of 22 transition metals missed by 0.4 eV per atom on average, and a compound carries its elements' errors in proportion.", "The states at the Fermi level are averaged over about 0.1 eV.", "A label such as Sc1 counts that element's sites, in the structure's order.", "Our list of phases has no other structure of this formula, so none was compared.", "r²SCAN can give a metal moments that are too large, or that the real one lacks, and can choose the wrong order."], "structure": {"cell": {"a": 7.275, "c": 4.028}, "sites": [["Sc", "3f", 0.4106, 0, 0], ["Sc", "3g", 0.7538, 0, 0.5], ["Mn", "1a", 0, 0, 0], ["As", "2d", "1/3", "2/3", 0.5]], "relaxed_in": "r²SCAN", "before_relaxation": {"source": "a calculated one, made by putting other elements into a structure from the Materials Project or the Crystallography Open Database and relaxing it with the learned potential PET-OMat", "space_group": "P-62m", "cell": {"a": 7.288, "c": 3.922}, "sites": [["Sc", "3f", 0.4029, 0, 0], ["Sc", "3g", 0.7566, 0, 0.5], ["Mn", "1a", 0, 0, 0], ["As", "2d", "1/3", "2/3", 0.5]]}}, "values": {"formation_energy_eV_per_atom": -0.781, "energy_above_hull_meV_per_atom": 0, "cohesive_energy_eV_per_atom": 4.46, "band_gap_eV": 0.0, "states_at_fermi_level_per_eV_per_atom": 0.42, "unenhanced_sommerfeld_coefficient_mJ_per_K2_per_mol_of_atoms": 0.98, "density_g_per_cm3": 4.27, "volume_Å3_per_atom": 20.51, "magnetic_order": "ferrimagnetic", "kind_of_order_is_decided_in_this_method": true, "net_moment_μB_per_formula_unit": 1.5, "dimensions_of_bonding": 3, "is_polar": false, "nearest_neighbours_Å": {"Sc–Mn": 2.7, "Sc–As": 2.8}, "neighbours": {"Sc1": "4 As at 2.98 Å, 1 Mn at 2.99 Å and 6 Sc (2 at 3.21 and 4 at 3.29 Å)", "Sc2": "2 Mn at 2.70 Å, 2 As at 2.80 Å and 8 Sc (2 at 3.10, 2 at 3.21 and 4 at 3.29 Å)", "Mn": "9 Sc (6 at 2.70 and 3 at 2.99 Å) [tricapped trigonal prism]", "As": "9 Sc (3 at 2.80 and 6 at 2.98 Å) [AsSc₉ tricapped trigonal prism]"}, "lowest_mixture_of_other_formulas": [{"formula": "Sc7As3", "space_group": "I4/mcm", "share_of_atoms": 0.741, "formation_energy_eV_per_atom": -0.996, "structure_is_from": "the Materials Project"}, {"formula": "ScMn2", "space_group": "Fd-3m", "share_of_atoms": 0.167, "formation_energy_eV_per_atom": -0.138, "structure_is_by_analogy": true}, {"formula": "Sc", "share_of_atoms": 0.093}], "energy_above_that_mixture_meV_per_atom": -20}, "notes_on_the_results": {"notes": ["Through its 4 As, Sc1 shares edges with 8 Sc, and corners with 16 Sc (Sc–As–Sc 69 to 137°). Through its 2 As, Sc2 shares edges with 2 Sc, and corners with 12 Sc (Sc–As–Sc 69 to 137°). That count leaves out Mn.", "The formation energy is relative to hcp Sc (ferromagnetic in r²SCAN, unlike the real metal; the moments lower that metal by about 40 meV per Sc atom), antiferromagnetic δ-Mn (lower in r²SCAN than its usual form) and black As (not its usual form).", "The relaxed crystal is itself among the listed phases, one from OQMD."]}, "run_times": {"relaxation_and_ground_state": ["The learned potential PET-OMat, first guess at the structure, which DFT may not use (9 atoms): 9 s on 4 vCPUs (AMD EPYC).", "r²SCAN single point, 2 runs (9 atoms, spin-polarised): 28 s (96 k-points) and 95 s (225 k-points, light settings) on 4 vCPUs (Intel Xeon 6975P-C).", "r²SCAN relaxation (9 atoms, 250 k-points, spin-polarised, 6 steps): 66 s on 4 vCPUs (Intel Xeon 6975P-C).", "r²SCAN relaxation (18 atoms, 135 k-points, spin-polarised, 5 steps): 38 s on 16 vCPUs (AMD EPYC).", "r²SCAN relaxation (36 atoms, 56 k-points, spin-polarised, 4 steps): 8 s on one H100 GPU.", "r²SCAN single point, 7 runs (spin-polarised): from 20 s (9 atoms, 324 k-points, light settings) to 1.9 min (18 atoms, 5×5×5 k-mesh, light settings) on 4 vCPUs (Intel Xeon), summing to 5.7 min.", "r²SCAN single point, 4 runs (spin-polarised): from 20 s (18 atoms, 180 k-points, light settings) to 1.8 min (18 atoms, 162 k-points, light settings) on 16 vCPUs (AMD EPYC), summing to 4.2 min.", "r²SCAN single point (36 atoms, 144 k-points, spin-polarised): 6 s on one H100 GPU.", "r²SCAN single point with band energies (9 atoms, 588 k-points, bands at 120 k-points, spin-polarised): 17 s on 16 vCPUs (AMD EPYC).", "Together these used 2.0 vCPU-hours and 14 s of an H100."]}}